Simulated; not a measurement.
{"formula": "Co5Al2GeB2", "space_group": "P4/mbm", "property": "magnetic ground state among collinear orders", "method": {"name": "r²SCAN", "program": "dft", "known_error": "On metals of V to Ni other than oxides and halides in our tests, it told rightly whether a magnet has a net moment or is an antiferromagnet in 82 of 96, made strong magnets' net moments 14% too large on average, and gave moments to 13 of 22 that have no magnetic order. Its competing phases and elements may have used any of our builds. Put on one zero, their energies agreed within 0.13 meV per atom in nine of ten, but about one magnetic run in fifty ended in another state."}, "notes": ["The moments are spins alone, and a site's is that within a sphere whose radius is about 0.4 of its atom's shortest bond.", "A label such as Co1 counts that element's sites, in the structure's order.", "The polarisation is averaged over about 0.1 eV.", "Moments that are too large can reverse the polarisation's sign, as they do in iron.", "r²SCAN puts the magnetic metals Cr, Fe and Co too low in energy beside many of their compounds, so one that has been made can seem unstable, most of all where that element is among its competing phases.", "In our tests r²SCAN made most magnetic metals' net moments too large, a few by over half. A weak moment can be several times too large, and even a large one may not be real."], "caution": "Some of these results are doubtful; see the notes after them.", "structure": {"cell": {"a": 8.482, "c": 2.793}, "sites": [["Co", "2c", 0, 0.5, 0.5], ["Co", "8j", 0.0739, 0.2146, 0.5], ["Al", "4g", 0.1736, 0.6736, 0], ["Ge", "2a", 0, 0, 0], ["B", "4g", 0.3761, 0.8761, 0]], "relaxed_in": "r²SCAN", "starting_structure": "a calculated one from the Alexandria database"}, "values": {"magnetic_order": "ferromagnetic", "kind_of_order_is_decided_in_this_method": false, "net_moment_μB_per_formula_unit": 1.64, "magnetisation_T": 0.19, "site_moments_μB": {"Co1": 0.48, "Co2": 0.38, "B": -0.03}, "spin_polarisation_at_fermi_level_percent": 39, "list_of_orders": [{"order": "parallel spins", "energy_meV_per_magnetic_atom": -2.8}, {"order": "spins opposed in half of the Co1–Co2 pairs at 2.50 Å and none of the Co2–Co2 pairs at 2.55 Å", "energy_meV_per_magnetic_atom": -1.7}, {"order": "spins opposed in 1/8 of the Co1–Co2 pairs at 2.50 Å and 1/4 of the Co2–Co2 pairs at 2.55 Å", "energy_meV_per_magnetic_atom": -1.1}, {"order": "spins opposed in all of the Co1–Co2 pairs at 2.50 Å and none of the Co2–Co2 pairs at 2.55 Å", "energy_meV_per_magnetic_atom": 0}]}, "ground_state": {"method": "r²SCAN", "program": "dft", "energy_above_hull_meV_per_atom": 35}, "notes_on_the_results": {"notes": ["By their coarse meshes of k-points, the list's energies can be several meV off.", "The magnetic order is undecided, since the lowest states are too close to rank with confidence. One of them has a net moment of 1.3 μB per formula unit, and the values are for another. DFT often gives a metal weak moments that the real one lacks, so this one's may not be real.", "This is the lowest state found from 81 collinear starts. The list's distances and energies, per Co, are from rougher runs with fewer k-points, on the structure relaxed from parallel spins. With the two compared states relaxed and with the full k-points, the best other state (spins opposed in 1/4 of the Co1–Co2 pairs at 2.50 Å and half of Co2–Co2 at 2.55 Å) lies 0.8 meV per Co higher. The list leaves out further states, from −0.8 up."]}}